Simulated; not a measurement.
{"formula": "NaFeF4", "space_group": "P2_1/c", "property": "magnetic ordering temperature, exchange couplings and magnons", "method": {"name": "r²SCAN+U (U = 2.5 eV on Fe) fit to collinear orders' energies, with a classical Monte Carlo", "program": "The DFT code and UppASD 6.0.2", "known_error": "On oxides and fluorides with a U it was mostly too low, and came within a quarter of the measured ordering temperature for 7 of 9 in our first test but only 1 of 11 in a second, where it gave 0.1 to 2 times the measured one, and it was far too high for a ferromagnetic iodide."}, "notes": ["These values belong to the calculated collinear order, which may well not be the real one, and another order would have others.", "The couplings are from the energies of collinear orders, with the relaxed crystal held. 16 runs were made, in cells of up to 48 atoms. The k-meshes have 16 to 32 points.", "The Curie–Weiss temperature is much rougher than an ordering temperature, and can have the wrong sign where couplings compete.", "A coupling's neighbours are the number of such pairs that an atom of its first site has, on average.", "With the same couplings, quantum spins S would have mean-field and Curie–Weiss temperatures (S + 1)/S times as large as these classical ones.", "With a U the couplings and magnons may still be too strong. Classical spins order too low, which can hide that in the temperature.", "The remaining notes are on the crystal's structure and ground state.", "In our tests on five chlorides and bromides, the gap in r²SCAN with a U was up to 1.5 eV too narrow. We have tested no fluoride, whose gap may be several eV too narrow.", "r²SCAN+U can choose the wrong magnetic order, or give one to a crystal that really has none."], "caution": "Some of these results are doubtful; see the notes after them.", "structure": {"cell": {"a": 7.851, "b": 5.309, "c": 7.512, "beta": 101.17}, "sites": [["Na", "4e", 0.1368, 0.2181, 0.3887], ["Fe", "4e", 0.3276, 0.7411, 0.1993], ["F", "4e", 0.1263, 0.538, 0.1857], ["F", "4e", 0.1872, 0.0217, 0.124], ["F", "4e", 0.3323, 0.6408, 0.9494], ["F", "4e", 0.4595, 0.0625, 0.7949]], "relaxed_in": "r²SCAN+U (U = 2.5 eV on Fe)", "starting_structure": "a measured one from the Crystallography Open Database"}, "values": {"neel_temperature_K": 110, "mean_field_temperature_K": 272, "curie_weiss_temperature_K": -280, "model_keeps_the_order": true, "magnon_bandwidth_meV": 28, "fastest_magnon_speed_km_per_s": 12, "mean_spins_with_what_they_induce_μB": {"Fe": 5.0}, "chief_couplings": [{"pair": "Fe–Fe", "distance_Å": 3.76, "neighbours": 4, "spins": "opposed", "J_meV": -17.8}, {"pair": "Fe–Fe", "distance_Å": 5.1, "neighbours": 1, "spins": "parallel", "J_meV": -0.25}, {"pair": "Fe–Fe", "distance_Å": 5.2, "neighbours": 1, "spins": "parallel", "J_meV": -0.28}, {"pair": "Fe–Fe", "distance_Å": 5.31, "neighbours": 2, "spins": "parallel", "J_meV": -0.29}]}, "measured": ["Measured: Curie-Weiss temperature -325 K (powder, fit above 450 K, magnetic susceptibility).", "Measured: Néel temperature 111.5 K (powder, Mössbauer spectroscopy)."], "ground_state": {"method": "r²SCAN+U", "program": "dft", "energy_above_hull_meV_per_atom": 0, "magnetic_order": "antiferromagnetic"}, "notes_on_the_results": {"notes": ["They are fitted to E = −Σ J e·e over pairs of unit vectors, so a positive J favours parallel spins. There are 8 couplings, out to 6.0 Å, which take in those of longer bonds. Of the couplings, 3 are too small to tell from none, and taken as none. The fit misses the energies by 0.05 meV per spin, where those energies span 71 meV per spin.", "All of one atom's couplings add up to: Fe +70.3 meV. In such a sum each counts as positive where it favours this order. In the model, parallel spins lie 71 meV per spin above this order, with the structure held.", "In the model this order is stable against every small turn, so no spiral, canting or other order lies lower.", "In one direction its order has next to no stiffness, since its layers or chains are hardly coupled or since couplings cancel, and a lone layer or chain of such spins never quite orders. So the Monte Carlo's figure is only an estimate: the temperature at which the order spreads across the finite sample that was simulated, or across one of its layers. Whether and where the real crystal orders would depend on its anisotropy and on quantum fluctuations, which are left out.", "The magnons are from linear spin-wave theory without anisotropy. The long waves' speed in the slowest direction couldn't be settled."]}, "run_times": {"this_property": ["r²SCAN+U single point, 13 runs (spin-polarised): from 10 s (24 atoms, 32 k-points) to 20 s (48 atoms, 16 k-points) on 16 vCPUs (AMD EPYC), summing to 3.2 min.", "r²SCAN+U single point, 3 runs (24 atoms, 32 k-points, spin-polarised): 23 to 33 s each on 4 vCPUs (AMD EPYC), summing to 88 s.", "UppASD, classical Heisenberg Monte Carlo temperature scan with the model's ground state and spin waves (4 spins and 16 couplings per cell, supercells of some thousands of spins): 55 s on 16 vCPUs (AMD EPYC).", "Together these used 72 vCPU-minutes."]}}